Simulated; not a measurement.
{"formula": "InS", "space_group": "C2/m", "property": "phonon spectrum", "method": {"name": "harmonic phonons by finite displacements in r²SCAN+rVV10", "program": "The DFT code for the forces and phonopy 4.13 for the interpolation, with our own scripts for the force constants and sums", "known_error": "In our tests of r²SCAN on insulators without moments, the highest optical frequency at Γ, without any longitudinal shift, was typically 1.3% from the measured one (91 crystals) and the entropy at 298 K 1.2% (62), with nine in ten within about 6 and 4%, but one soft polar mode was 30% too low."}, "notes": ["The force constants are from frozen waves at 14 distinct wavevectors, on a superlattice that is at least 11 Å across.", "The LO–TO splitting is from Born charges and ε∞ found by perturbation theory with r²SCAN.", "The sums over the modes are given whether or not the crystal survives to each temperature, and leave out anharmonicity and thermal expansion.", "An instability between the calculated wavevectors could be missed, as could a weak one to a uniform strain.", "The Debye temperature is that of a Debye spectrum with the same mean frequency, and can lie far from the usual one, which rests on the sound waves.", "The dispersion's lines are in the reciprocal axes of the conventional cell, and run from Γ up to the wave that doubles the primitive cell. A point with * is interpolated, which is least sure for the lowest branches, and can make a real mode imaginary. At ζ = 0 the longitudinal modes have their shift for that direction.", "Wavevectors q are in the reciprocal axes of the conventional cell.", "The remaining notes are on the crystal's structure and ground state.", "The gap in r²SCAN+rVV10 is typically 20 to 30% too narrow, by our tests."], "caution": "Some of these results are doubtful; see the notes after them.", "values": {"has_imaginary_modes": false, "highest_frequency_cm-1": 316, "optical_frequencies_at_gamma_cm-1": [63, 73, 188, 204, 205, 239, 255, 264, 302], "frequencies_at_zone_boundary_cm-1": {"q = (1, 0, 0)": [41, 50, 57, 73, 125, 148, 204, 229, 245, 265, 291, 308], "q = (1, 0, 1/2)": [46, 50, 66, 75, 123, 155, 226, 245, 250, 258, 292, 299], "q = (0, 0, 1/2)": [47, 56, 61, 71, 74, 191, 229, 247, 248, 259, 272, 306], "q = (1/2, 1/2, 0)": [53, 55, 72, 109, 122, 177, 231, 241, 257, 261, 293, 310], "q = (1/2, 1/2, 1/2)": [57, 64, 66, 102, 105, 177, 212, 224, 249, 267, 289, 306]}, "dispersion_cm-1": {"(ζ, 0, 0)": {"ζ = 0": [0, 0, 0, 63, 73, 188, 204, 217, 255, 264, 291, 302], "ζ = 1/4*": [16, 18, 38, 64, 73, 184, 204, 219, 253, 264, 294, 301], "ζ = 1/2": [29, 34, 58, 73, 80, 173, 204, 223, 250, 264, 296, 301], "ζ = 3/4*": [38, 45, 58, 73, 108, 159, 204, 227, 247, 265, 293, 306], "ζ = 1": [41, 50, 57, 73, 125, 148, 204, 229, 245, 265, 291, 308]}, "(0, ζ, 0)": {"ζ = 0": [0, 0, 0, 63, 73, 188, 205, 239, 255, 264, 299, 302], "ζ = 1/4*": [32, 43, 59, 74, 95, 187, 213, 241, 244, 278, 286, 305], "ζ = 1/2": [51, 57, 73, 103, 124, 183, 231, 239, 254, 266, 286, 313], "ζ = 3/4*": [46, 55, 74, 93, 121, 165, 223, 233, 258, 260, 287, 315], "ζ = 1": [41, 50, 57, 73, 125, 148, 204, 229, 245, 265, 291, 308]}, "(0, 0, ζ)": {"ζ = 0": [0, 0, 0, 63, 73, 188, 204, 213, 255, 264, 290, 302], "ζ = 1/8*": [18, 19, 28, 62, 72, 189, 209, 216, 256, 264, 286, 304], "ζ = 1/4*": [33, 37, 51, 60, 72, 190, 221, 222, 258, 262, 279, 306], "ζ = 3/8*": [43, 51, 60, 66, 73, 191, 227, 235, 257, 259, 274, 306], "ζ = 1/2": [47, 56, 61, 71, 74, 191, 229, 247, 248, 259, 272, 306]}}, "density_of_states": {"bin_width_cm-1": 20, "percent_of_modes": [0, 2, 13, 14, 6, 6, 1, 1, 5, 3, 5, 11, 9, 9, 8, 8]}, "mean_frequency_cm-1": 175, "mean_frequency_by_element_cm-1": {"In": 112, "S": 237}, "debye_temperature_of_the_mean_frequency_K": 335, "widest_gap_cm-1": 23, "branch_groups": [{"branches": 5, "range_cm-1": [0, 125], "kinetic_energy_percent": {"In": 87, "S": 13}}, {"branches": 1, "range_cm-1": [148, 191], "kinetic_energy_percent": {"In": 74, "S": 26}}, {"branches": 6, "range_cm-1": [204, 316], "kinetic_energy_percent": {"S": 85, "In": 15}}], "zero_point_energy_meV_per_atom": 32.5, "vibrational_free_energy_meV_per_atom": {"50 K": 31, "100 K": 27, "200 K": 6, "298 K": -26, "600 K": -165, "1000 K": -408}, "vibrational_entropy_J_per_K_mol_atoms": {"50 K": 5.4, "100 K": 13.3, "200 K": 26.2, "298 K": 35.1, "600 K": 51.9, "1000 K": 64.5}, "isochoric_heat_capacity_J_per_K_mol_atoms": {"50 K": 8.2, "100 K": 15.1, "200 K": 21.3, "298 K": 23.2, "600 K": 24.5, "1000 K": 24.8}, "isochoric_specific_heat_at_298_K_J_per_g_K": 0.316, "mean_on_site_force_constant_N_per_m": {"In": 122, "S": 114}, "rms_displacement_along_one_axis_at_298_K_Å": {"In": 0.116, "S": 0.108}, "rms_displacement_along_one_axis_at_0_K_Å": {"In": 0.043, "S": 0.053}, "rms_displacement_by_axis_at_298_K_Å": {"In": {"a": 0.087, "b": 0.112, "c": 0.139}, "S": {"a": 0.106, "b": 0.105, "c": 0.114}}}, "measured": ["Measured on InS (Pnnm): heat capacity 49.5 J/(mol K).", "Measured on InS (Pnnm): heat capacity 48.1 J/(mol K), or 24.1 J/(K·mol of atoms) (298 K).", "Measured on InS (Pnnm): heat capacity 24.1 J/(K·mol of atoms) (298 K).", "Measured on InS (Pnnm): highest zone-centre phonon 317.6 cm⁻¹ (single crystal, 300 K, Raman scattering).", "Measured on InS (Pnnm): standard entropy 67 J/(mol K) (298.15 K).", "Measured on InS (Pnnm): standard entropy 67 J/(mol K), or 33.5 J/(K·mol of atoms) (298.15 K)."], "structure": {"cell": {"a": 11.594, "b": 3.958, "c": 4.374, "beta": 110.69}, "sites": [["In", "4i", 0.1166, 0, 0.4802], ["S", "4i", 0.3429, 0, 0.8473]], "relaxed_in": "r²SCAN+rVV10", "starting_structure": "a calculated one from the Alexandria database"}, "ground_state": {"method": "r²SCAN+rVV10", "program": "dft", "energy_above_hull_meV_per_atom": 11, "magnetic_order": "none"}, "notes_on_the_results": {"notes": ["The optical frequencies at Γ are without the shift of the longitudinal modes, which takes none above the highest.", "The zone's boundary is listed only where a wave doubles the cell. The softest mode there has 85% of its kinetic energy on In and 15% on S, and moves the atoms mostly along b. In moves furthest.", "The displacements are rough, since they rest on long waves that slide layers, chains or molecules past one another.", "The remaining notes are on the crystal's structure and ground state.", "The crystal lies 11 meV per atom above another structure of this formula, a measured one (COD 1540925) in space group Pnnm."]}, "run_times": {"this_property": ["r²SCAN+rVV10 single point, 33 runs: from 11 s (4 atoms, 256 k-points) to 56 s (8 atoms, 128 k-points) on 4 vCPUs (Intel Xeon), summing to 19 min.", "r²SCAN+rVV10 single point, 42 runs (16 atoms, 64 k-points): 13 to 30 s each on 16 vCPUs, summing to 13 min.", "r²SCAN DFPT permittivity and Born charges with their ground state (4 atoms, 147 k-points, further k-points of its own for the field's response): 65 s on 4 vCPUs (Intel Xeon).", "phonopy, phonon spectrum and thermal properties from given force constants (4 atoms): 2 s on 4 vCPUs (AMD EPYC).", "phonopy, phonon density of states from given force constants (4 atoms): 2 s on 4 vCPUs (AMD EPYC).", "phonopy, phonon dispersion from given force constants (4 atoms): 2 s on 4 vCPUs (AMD EPYC).", "Together these used 4.9 vCPU-hours."]}}